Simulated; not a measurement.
{"formula": "SrMg4Au2", "space_group": "P4_2/mnm", "property": "electric field gradients and quadrupole couplings", "method": {"name": "r²SCAN", "program": "dft", "known_error": "These runs use's own PAW data, which differ from the ground state's."}, "notes": ["The gradients are for atoms at rest. Vzz is the tensor's principal value of largest size. A coupling is the size of eQVzz/h, for the isotope's tabulated quadrupole moment Q (Stone, IAEA, INDC(NDS)-0833, 2021).", "Spin–orbit coupling is left out, which can move the gradients at and beside Au. In our tests it moved some heavy elements' by next to nothing, and Bi's in Bi₂Se₃ by over half."], "caution": "Some of these results are doubtful; see the notes after them.", "structure": {"cell": {"a": 8.471, "c": 4.459}, "sites": [["Sr", "2a", 0, 0, 0], ["Mg", "8i", 0.1614, 0.5879, 0], ["Au", "4f", 0.2798, 0.2798, 0]], "relaxed_in": "r²SCAN", "starting_structure": "a calculated one from the Alexandria database"}, "values": {"sites": {"Sr": {"Vzz_1e21_V_per_m2": -1.12, "asymmetry": 0.18, "isotope": "87Sr", "quadrupole_coupling_size_MHz": 8.27, "highest_NQR_line_MHz": 1.38}, "Mg": {"Vzz_1e21_V_per_m2": 1.09, "asymmetry": 0.66, "isotope": "25Mg", "quadrupole_coupling_size_MHz": 5.25, "highest_NQR_line_MHz": 1.47}, "Au": {"Vzz_1e21_V_per_m2": 16.2, "asymmetry": 0.26, "Vzz_axis": "at right angles to c", "isotope": "197Au", "quadrupole_coupling_size_MHz": 214, "highest_NQR_line_MHz": 108}}}, "ground_state": {"method": "r²SCAN", "program": "dft", "energy_above_hull_meV_per_atom": 0, "magnetic_order": "none"}, "notes_on_the_results": {"notes": ["By Löwdin's projections in the DFT code, Au's d orbitals hold 9.80 electrons, and dxy + dx²−y² − (dxz + dyz)/2 − dz² is 0.00, with z along the axis of Vzz. These counts move charge from anions to cations, so they compare only between sites with like neighbours, and to about 0.03 electron. A positive imbalance makes Vzz more positive, but uneven p orbitals, which aren't counted, often outweigh it.", "The gradient at Au is less sure than the known error says. Those of linear gold(I) were 11 to 38% too small, and those of square-planar gold(III) up to 1.9 mm/s off, most of all where the measured one is near zero.", "At Sr and Mg, a coarser mesh of k-points may change the gradient by up to a quarter, or by 0.04 × 10²¹ V/m² where it is small."]}, "run_times": {"this_property": ["r²SCAN single point with electric field gradients (14 atoms, 576 k-points): 51 s on 4 vCPUs (Intel Xeon).", "r²SCAN single point with electric field gradients on a coarser k-mesh as a check (14 atoms, 300 k-points): 29 s on 4 vCPUs (Intel Xeon).", "r²SCAN single point (14 atoms, 300 k-points): 42 s on 4 vCPUs (AMD EPYC).", "Together these used 8.1 vCPU-minutes."]}}